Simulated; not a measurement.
{"formula": "Ti3In", "space_group": "P6_3/mmc", "property": "a calculation that gave no result", "of": {"calculation": "a core-hole calculation", "settings": {"element": "Ti", "functional": "hse06"}}, "method": {"name": "a core-hole calculation in HSE06, for the crystal as relaxed in r²SCAN", "program": "dft"}, "notes": ["The remaining notes are on the crystal's structure and ground state.", "A real form can lie above another if it is made at high pressure or temperature. DFT can also misrank two forms, as r²SCAN puts rutile above anatase, and hcp Co above bcc."], "caution": "The crystal's structure or ground state is in some doubt; see the notes after the results.", "structure": {"cell": {"a": 5.9, "c": 4.771}, "sites": [["Ti", "6h", 0.8345, 0.669, 0.25], ["In", "2c", "1/3", "2/3", 0.25]], "relaxed_in": "r²SCAN", "starting_structure": "a calculated one from the Materials Project"}, "ground_state": {"method": "r²SCAN", "program": "dft", "energy_above_hull_meV_per_atom": 20, "magnetic_order": "none"}, "notes_on_the_results": {"notes": ["The DFT code gave no binding energy, since with the hole the supercell's moments or occupations changed by more than it allows for a hole.", "The remaining notes are on the crystal's structure and ground state.", "The crystal lies 20 meV per atom above another structure of this formula, one from the Materials Project in space group I4/mmm."]}, "run_times": {"this_calculation": ["HSE06 single point (8 atoms, 216 k-points): 71 s on 16 vCPUs (AMD EPYC).", "HSE06 ΔSCF core-level binding energy from a ground state and a spin-polarised core-hole run, with its final state rejected (48 atoms, 36 k-points): 5.0 h on 32 vCPUs (Intel Xeon).", "Together these used 161 vCPU-hours."]}}